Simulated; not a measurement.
{"formula": "YNiGa2", "space_group": "Cmcm", "property": "relaxed structure and formation energy", "method": {"name": "r²SCAN", "program": "dft", "known_error": "On alloys and other crystals with few anions or none in our tests, it missed measured formation enthalpies by 0.05 eV per atom and volumes by 1.5% on average. Its competing phases and elements may have used one too. Put on one zero, their energies agreed within 0.13 meV per atom in nine of ten, but about one magnetic run in fifty ended in another state."}, "notes": ["A learned potential took the relaxation's first steps, and DFT finished it. No distortion of lower symmetry was looked for, except any that an order of spins or orbitals brings, so the crystal may be unstable against one.", "The hull is built from a list of measured and predicted phases of these elements, in the same method. Most of those were relaxed by a learned potential and then loosely by DFT, which in a few left the potential's cell as it was.", "In our tests the cohesive energies of 22 transition metals missed by 0.4 eV per atom on average, and a compound carries its elements' errors in proportion.", "The states at the Fermi level are averaged over about 0.1 eV.", "A real form can lie above another if it is made at high pressure or temperature. DFT can also misrank two forms, as r²SCAN puts rutile above anatase, and hcp Co above bcc."], "values": {"formation_energy_eV_per_atom": -0.695, "energy_above_hull_meV_per_atom": 14, "cohesive_energy_eV_per_atom": 4.31, "band_gap_eV": 0.0, "states_at_fermi_level_per_eV_per_atom": 0.35, "unenhanced_sommerfeld_coefficient_mJ_per_K2_per_mol_of_atoms": 0.83, "density_g_per_cm3": 6.95, "volume_Å3_per_atom": 17.14, "magnetic_order": "none", "dimensions_of_bonding": 3, "is_polar": false, "nearest_neighbours_Å": {"Ni–Ga": 2.46, "Y–Ni": 2.86}, "neighbours": {"Y": "3 Ni (1 at 2.86 and 2 at 3.02 Å), 10 Ga (4 at 2.98, 2 at 3.15 and 4 at 3.27 Å) and 2 Y at 3.60 Å", "Ni": "6 Ga (2 at 2.46 and 4 at 2.49 Å) and 3 Y (1 at 2.86 and 2 at 3.02 Å)", "Ga": "3 Ni (1 at 2.46 and 2 at 2.49 Å), 4 Ga (1 at 2.58, 2 at 2.97 and 1 at 3.13 Å) and 5 Y (2 at 2.98, 1 at 3.15 and 2 at 3.27 Å)"}, "shortest_distances_of_other_pairs_Å": {"Ni–Ni": 3.96}, "lowest_mixture_of_other_formulas": [{"formula": "Y2Ni3Ga5", "space_group": "Ibam", "share_of_atoms": 0.625, "formation_energy_eV_per_atom": -0.649, "structure_is_from": "Alexandria"}, {"formula": "Y2NiGa3", "space_group": "P6_3/mmc", "share_of_atoms": 0.375, "formation_energy_eV_per_atom": -0.737, "structure_is_by_analogy": true}], "energy_above_that_mixture_meV_per_atom": -13}, "measured": ["Measured at an unlisted temperature: a = 4.131 Å, b = 10.050 Å and c = 6.620 Å (Izvestiya Akademii Nauk SSSR, Metally, page 228, 1981; COD 1523101). The relaxed volume is 0.2% smaller. In the measured cell, the relaxed fractional coordinates put every atom within 0.06 Å of its measured place.", "Measured: volume 17.18 Å³/atom (diffraction)."], "structure": {"cell": {"a": 4.063, "b": 10.183, "c": 6.628}, "sites": [["Y", "4c", 0, 0.0684, 0.25], ["Ni", "4c", 0, 0.7879, 0.25], ["Ga", "8f", 0, 0.3504, 0.0551]], "relaxed_in": "r²SCAN", "before_relaxation": {"source": "a measured one from the Crystallography Open Database", "space_group": "Cmcm", "cell": {"a": 4.131, "b": 10.05, "c": 6.62}, "sites": [["Y", "4c", 0, 0.072, 0.25], ["Ni", "4c", 0, 0.791, 0.25], ["Ga", "8f", 0, 0.356, 0.056]]}}, "notes_on_the_results": {"notes": ["The formation energy is relative to hcp Y (ferromagnetic in r²SCAN, unlike the real metal; the moments lower it by about 40 meV per atom), ferromagnetic fcc Ni and α-Ga.", "The crystal lies 14 meV per atom above another structure of this formula, one built by analogy with a form of SmNiGa₂, in space group Cmmm. That structure has a formation energy of −0.708 eV per atom and 17.8 Å³ per atom, and is listed with 8 atoms in its primitive cell. On its own mesh of k-points, that structure's gap is zero in r²SCAN.", "The relaxed crystal is itself among the listed phases, one from the Materials Project, and the Materials Project or the COD lists a sample in its space group.", "No lower state came from starting with parallel spins."]}, "run_times": {"relaxation_and_ground_state": ["r²SCAN single point, 5 runs (8 atoms): from 9 s (240 k-points, light settings) to 20 s (640 k-points) on 4 vCPUs, summing to 72 s.", "r²SCAN relaxation, 2 runs (8 atoms, 6 steps): 9 s (300 k-points) and 15 s (640 k-points) on 16 vCPUs (AMD EPYC).", "r²SCAN single point with band energies (8 atoms, 320 k-points, bands at 286 k-points): 9 s on 16 vCPUs (AMD EPYC).", "Together these used 14 vCPU-minutes."]}}